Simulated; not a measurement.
{"formula": "Ga4GeSb2Te", "space_group": "I-42m", "property": "band gap under pressure", "method": {"name": "r²SCAN+rVV10, from cells of slightly less and more volume with the shape and atoms relaxed, at 0 K", "program": "dft", "known_error": "In our tests of r²SCAN on nine mostly stiff crystals without moments, the gap's dE/d ln V was on average 1.0 eV from the measured one and its dE/dP 7 meV per GPa, though a soft crystal's error per GPa can be many times that."}, "notes": ["The remaining notes are on the crystal's structure and ground state.", "The ground state's two gaps alone don't show whether spin–orbit coupling has inverted the bands.", "Without spin–orbit coupling, a narrow gap in r²SCAN+rVV10 of a compound of Sb, Te, Hg or Tl can be too wide as well as too narrow.", "With spin–orbit coupling a gap in r²SCAN+rVV10 is usually too narrow, unless the bands are inverted, so it needn't be nearer the real one than the gap without."], "caution": "Some of these results are doubtful; see the notes after them.", "structure": {"cell": {"a": 6.023, "c": 12.047}, "sites": [["Ga", "8i", 0.228, 0.228, 0.1222], ["Ge", "2a", 0, 0, 0], ["Sb", "4d", 0, 0.5, 0.25], ["Te", "2b", 0, 0, 0.5]], "relaxed_in": "r²SCAN+rVV10", "starting_structure": "a calculated one, made by putting other elements into a structure from the Materials Project or the Crystallography Open Database and relaxing it with the learned potential PET-OMat"}, "values": {"gap_slope_with_pressure_meV_per_GPa": null, "gap_slope_with_log_volume_eV": null, "least_direct_gap_slope_with_log_volume_eV": -5.94, "hydrostatic_bulk_modulus_GPa": 55.5}, "ground_state": {"method": "r²SCAN+rVV10", "program": "dft", "energy_above_hull_meV_per_atom": 5, "band_gap_eV": 0.56, "band_gap_with_spin_orbit_eV": 0.36, "magnetic_order": "none"}, "notes_on_the_results": {"notes": ["With 2% less and more volume (steps of 0.02 in ln V), and the shape and atoms relaxed, the pressure changes by +1.16 and −1.06 GPa, which is a bulk modulus of 55.5 GPa. Each 1% of volume changes a by 0.34% and c by 0.32%.", "The r²SCAN+rVV10 gap changes by +42 meV when squeezed and by −122 meV when stretched. Those make no single slope, as the bottom of the conduction bands moves to another k-point when squeezed. The squeezed side alone gives a dE/d ln V of −2.08 eV and the stretched side −6.10, and neither counts as a result.", "The least direct gap changes by +115 meV when squeezed and by −122 meV when stretched, so its dE/d ln V is −5.94 eV and its dE/dP is 106.9 meV per GPa.", "Spin–orbit coupling may invert the bands, and these values, which leave it out, could then be far off."]}, "run_times": {"this_property": ["r²SCAN+rVV10 relaxation in a fixed cell, 5 runs (8 atoms, 200 k-points): from 9 s (1 step) to 34 s (3 steps) on 16 vCPUs (AMD EPYC), summing to 1.7 min.", "r²SCAN+rVV10 single point with band energies, 3 runs (8 atoms): from 17 s (5×5×5 k-mesh, bands at 31 k-points) to 46 s (147 k-points, bands at 37 k-points) on 4 vCPUs (AMD EPYC), summing to 81 s.", "Together these used 33 vCPU-minutes."]}}